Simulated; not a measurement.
{"title": "A matched pair for the selective deposition of Mo: Mo(CO)₆, with SiMe₂(nOct)(NMe₂) as the inhibitor, on Mo(110) and on Si₃N₄", "precursor": "Mo(CO)₆ [hexacarbonylmolybdenum]", "inhibitor": "SiMe₂(nOct)(NMe₂) [(dimethylamino)dimethyl(octyl)silane]", "co-reactant": "H₂ [hydrogen]", "series": ["Selective deposition: Mo(CO)₆ [hexacarbonylmolybdenum], after each inhibitor, on two surfaces. The first is bare Mo(110), and the second is amorphous Si₃N₄ with 4.3 NH₂ and 4.3 NH per nm²"], "method": "Plane-wave PAW DFT, on periodic slabs. Learned potentials quenched any glass and proposed the poses and paths, and r²SCAN+rVV10 refined the lowest, so it gives the structures, bond lengths and charges. The other functionals' energies are single points on those structures, with hybrids only where the slab has a gap. A lower pose or path may exist, and only a few sorts of first reaction were searched. On a layer those were up to three sorts at what is left of the surface, and one attack on the inhibitor.", "known_errors": "Such calculations failed our test of whether they predict a measured selectivity. A kinetic rule, which we fixed beforehand, turned their energies into a call of growth on one surface, on the other, or with no selectivity. It was right for 22 of 50 published cases (44%), where always saying “no selectivity” is right for 25. Of the 25 selective cases it got 6 and had 3 backwards, and it called 9 of the other 25 selective. Where all the functionals agreed it was right for 19 of 38. On 24 further cases it got 11, as does that same guess. This tests the slabs, the energies and that rule together, and says nothing of any one energy's accuracy. The simpler comparisons of rates that are given here weren't tested themselves, and neither they nor the methods' agreement should be read as a forecast of whether or where a film grows. Each surface is one small, ideal patch, which is taken to stay as it is. A rate is that of the most reactive site that was found, however scarce, so a face with few such sites can seem as reactive as one with many. Steps, grain boundaries, dirt, later reactions, the precursor's decomposition in the gas and the growth of nuclei are left out, so a ratio of first steps' rates isn't a film's selectivity. This method's transition states missed our check against measurements: r²SCAN+rVV10 put 18 of 19, mostly of small molecules on silicon and metals, lower against the gas than experiments do, and was off by 0.38 eV on average (76% of their mean size, or 3.7 decades in a rate at 250 °C), and rev-vdW-DF2 by 0.30 eV (59%). A second check judged r²SCAN+rVV10's mean errors by pass marks that we fixed beforehand. Its measurements are mostly of small molecules, and its desorptions mostly of weakly bound ones, near 200 K. The 55 free-energy barriers to desorption from metals were 22% off, mostly too high, which passes, but is no better than guessing one value for all (rev-vdW-DF2 was 30% off, mostly too low, and misses). Without Au and Ag r²SCAN+rVV10's error is 32%, which would miss. The 31 on bare oxides and graphite were 18% off, which passes (rev-vdW-DF2 was 29% off, and misses). The 20 prefactors of desorption were 1.5 decades off, mostly too high, which only just passes, but is no better than guessing one value for all. The 16 free-energy barriers to a first reaction on metals were 26% off, mostly too low, which misses (rev-vdW-DF2 was 26% off, mostly too low, and misses). The 14 free-energy barriers to a layer's decomposition on metals were 51% off, mostly too high, which misses, and is no better than guessing one value for all (rev-vdW-DF2 was 50% off, and misses). The worst was four times too high, in a perfect layer that left its fragments no free site, and 3 more layers gave no value. The 10 chances that a precursor reacts at a collision were 4.2 decades off, too high in 8, which misses, and is no better than guessing one value for all (rev-vdW-DF2 was 4.0 decades off, too high in 8, and misses). About half of those references are our estimates from the dose that saturates a face, whereas the calculation is for its best site. The 12 chances that H₂ or CH₄ reacts at a collision with a metal were 1.6 decades off, too high in 12, which passes (rev-vdW-DF2 was 1.0 decades off, too high in 10, and passes). The 43 full layers' densities were 27% off, which misses. On metals the outcome was right for 42 of 43 molecules that react on heating, and 18 of 27 that leave whole, which misses. Another 5 of its slowest cases hadn't ended. No rate was checked for a precursor of Mo, Ru or Hf, on a native oxide, or for any precursor on a layer. The Si₃N₄ slab isn't in its lowest form. The values here count from the slab as it was prepared, unless they say otherwise.", "definitions": "Energies are electronic ones, in eV, with no zero-point term. A binding energy, a top and a reaction energy count from the surface and the molecule apart, and are negative where they lie lower. A reaction's top is its highest saddle, or what stands in for one, and its products may lie higher still. Its barrier is that top above the whole molecule's bound state, as it's given. No barrier was searched between that state and the gas or a path's start, so the desorption barrier is taken as the binding's size. A reaction's values are those of the site where its path was followed, and its product may lie lower at another. A table of the fastest reaction's rates takes each method's own fastest at each temperature. But on a layer each reaction's way in from the gas was followed too, and gives the top where it's the harder step. A layer's loss counts from the intact layer, with any co-reactant apart. It's that of one of the better-held molecules, so a weaker one may go sooner, and the last ones later. A method that has no value for it is given r²SCAN+rVV10's in the fates. Those and the uptakes are a freshly dosed layer's, before any co-reactant. A star marks what is bound to the surface, and ·H a molecule or ligand that has taken up a hydrogen.", "rates": {"about": "Rates are by transition-state theory, from each named method's energies on r²SCAN+rVV10's structures, with a value for each temperature. The spread is the range of the methods' logarithms. rev-vdW-DF2 and optB88-vdW are close kin, so their agreement shows little. Gases are ideal, with their translation, rigid rotation, symmetry number and spin. Calculated vibrations are r²SCAN+rVV10's harmonic ones, of the whole molecule and of the surface's light atoms that it engages. A small imaginary one counts as real, and any under 50 cm⁻¹ is raised to that. Estimated vibrations come from a rule of ours, which turns a gas's rigid motions into soft vibrations and is fitted to calculated ones, so their prefactors are only typical ones. On 919 calculated states, most of them outside that fit, it misses the free energy's thermal part by 12% on average (about 13-fold in a rate at 280 °C), and by far more with bulky ligands, so it's shifted to match a like calculated state where there is one. For a bulky precursor that is bonded or reacting on an insulator's layer, that shift instead comes from fits of ours to how tightly its structure is held, made on about 4,000 calculated states. With each face left out in turn, they miss those states' thermal part by 5% on average (about threefold in a rate at 250 °C). They're less sure in the most crowded states, and at a top that is no saddle. On a conductor's layer the same fits are used, and are less sure, since they were made on insulators. They're corrected there by half of their mean miss on the clean face, for that precursor or else for others. Every site is taken to cover 0.2 nm², to match the calculated one, to ignore its neighbours and to trap each molecule that strikes it while it's empty. Desorption follows from that by detailed balance. “At once” marks a constant over kT/h, about 10¹³ s⁻¹, where this theory fails and no spread is given. A reaction's rate is how fast an unreacted site is converted for good, if that were its only reaction. A product can fall back until its by-product leaves, or until a further step uses it up, which is assumed to take a second. Only the time that a site spends unreacted is counted, so a rate can exceed that step's. A layer's group that leaves as a molecule counts as lost only once it's in the gas. An H atom that splits off an arriving molecule on a metal is assumed not to return. The rate includes the wait for a molecule, so it can't exceed the collisions, and methods that all reach that limit may still differ on the barrier. Tunnelling, other conformers and a weakly bound molecule's free gliding are left out, so the spread isn't the whole error. These are single steps on an ideal face, and not rates of growth.", "celsius": [150, 250, 350], "pressures_Pa": {"precursor": 10, "inhibitor": 100, "co-reactant": 100}}, "surfaces": {"Mo(110)": {"is": "bare Mo(110)", "work_function_eV": {"r²SCAN+rVV10": 4.74}}, "Si₃N₄": {"is": "amorphous Si₃N₄ with 4.3 NH₂ and 4.3 NH per nm²", "note": "This is one patch of 1.2 nm² of one glass, whose sites differ from each other and from other patches'. Its top has tetrahedra that share an edge, which may be unusually reactive.", "slab's_band_edges_from_the_vacuum_eV": {"r²SCAN+rVV10": {"highest_filled": -4.53, "lowest_empty": -0.76}, "HSE06-D3(BJ)": {"highest_filled": -5.15, "lowest_empty": -0.75}}}}, "precursor_on_the_clean_surfaces": {"Mo(110)": {"cell": "1.12 nm², 64 atoms before the gas, 3×3 k-points and 540 eV", "doubts": ["Some of these results are doubtful; see the notes after them."], "whole_molecule": {"held_by": "9 bonds between its C and the face's Mo, 4 bonds between its Mo and the face's Mo and 5 bonds between its O and the face's Mo", "shortest_distances_Å": {"its C to the face's Mo": 2.02, "its Mo to the face's Mo": 2.69, "its O to the face's Mo": 2.12}, "its_most_stretched_bond": "Mo–C, by 22%", "bader_charge_of_the_bound_molecule_e": -3.18, "binding_energy_eV": {"r²SCAN+rVV10": -5.35, "rev-vdW-DF2": -4.77, "optB88-vdW": -4.51, "spread": "0.84 eV (16%)"}, "vibrations": "calculated", "desorption": {"log10_prefactor_per_second_at_250_C": 20.0, "log10_rate_constant_per_second": {"r²SCAN+rVV10": [-44.3, -32.0, -23.7], "rev-vdW-DF2": [-37.4, -26.4, -19.0], "optB88-vdW": [-34.3, -23.9, -16.9], "spread": [10.0, 8.1, 6.8]}}}, "fastest_reaction_by_r²SCAN+rVV10_at_250_C": {"equation": "Mo(CO)₆ → Mo(CO)₅* + CO*", "doubts": ["Some of these results are doubtful; see the notes after them."], "sort": "scission of its Mo–CO bond", "lengths_at_its_top_Å": {"Mo–C, parting": 2.7}, "bader_charge_of_the_gas's_atoms_at_its_end_e": -3.06, "reaction_energy_eV": {"r²SCAN+rVV10": -5.92, "rev-vdW-DF2": -5.3, "optB88-vdW": -5.03, "spread": "0.89 eV (15%)"}, "vibrations": "calculated", "log10_prefactor_per_second_at_250_C": 12.5, "notes_on_the_results": {"doubts": ["One of its bonds parts where no saddle was located, so its saddle is that of another stage.", "Its reaction energy is that of a lower form of the product, to which no way was calculated."]}}, "notes_on_the_results": {"doubts": ["The bound molecule has a bond far longer than in the gas (Mo–C, by 22%), so it's only loosely called whole."]}}, "Si₃N₄": {"whole_molecule": {"held_by": "1 hydrogen bond between its O and the face's H", "shortest_distances_Å": {"its O to the face's H": 2.25}, "bader_charge_of_the_bound_molecule_e": -0.04, "binding_energy_eV": {"r²SCAN+rVV10": -0.55, "rev-vdW-DF2": -0.41, "optB88-vdW": -0.62, "HSE06-D3(BJ)": -0.67, "ωB97M-V": -0.6, "spread": "0.26 eV (47%)"}, "vibrations": "calculated", "desorption": {"log10_prefactor_per_second_at_250_C": 16.8, "log10_rate_constant_per_second": {"r²SCAN+rVV10": [11.6, 12.6, "at once"], "rev-vdW-DF2": ["at once", "at once", "at once"], "optB88-vdW": [10.7, 11.9, 12.7], "HSE06-D3(BJ)": [10.1, 11.4, 12.3], "ωB97M-V": [10.9, 12.1, 12.8]}}}, "fastest_reaction_by_r²SCAN+rVV10_at_250_C": {"equation": "Mo(CO)₆ → Mo(CO)₅* + CO", "sort": "loss of its CO to the gas", "lengths_at_its_top_Å": {"Mo–C, parting": 2.66, "Mo–N, forming": 2.89}, "reaction_energy_with_the_by_product_in_the_gas_eV": {"r²SCAN+rVV10": -0.04, "rev-vdW-DF2": 0.04, "optB88-vdW": -0.15, "HSE06-D3(BJ)": -0.2, "ωB97M-V": -0.19, "spread": "0.24 eV"}, "desorption_barrier_of_the_by_product_eV": {"r²SCAN+rVV10": 0.32, "rev-vdW-DF2": 0.29, "optB88-vdW": 0.37, "HSE06-D3(BJ)": 0.35, "ωB97M-V": 0.32, "spread": "0.08 eV (25%)"}, "vibrations": "calculated", "log10_prefactor_per_second_at_250_C": 12.6}, "other_reactions": [{"equation": "Mo(CO)₆ → MoC₆O₆(NH₂)*, with what it took from the face in brackets", "doubts": ["Some of these results are doubtful; see the notes after them."], "r²SCAN+rVV10": {"reaction_energy_eV": -0.6}, "notes_on_the_results": {"doubts": ["Its reaction energy is that of a lower form of the product, to which no way was calculated."]}}]}}, "inhibitor_on_the_clean_surfaces": {"Mo(110)": {"cell": "1.54 nm², 88 atoms before the gas, 3×3 k-points and 510 eV", "doubts": ["Some of these results are doubtful; see the notes after them."], "whole_molecule": {"held_by": "1 bond between its N and the face's Mo", "shortest_distances_Å": {"its N to the face's Mo": 2.42}, "its_most_stretched_bond": "Si–N, by 5%", "bader_charge_of_the_bound_molecule_e": -0.24, "binding_energy_eV": {"r²SCAN+rVV10": -2.14, "rev-vdW-DF2": -1.81, "optB88-vdW": -2.0, "spread": "0.33 eV (15%)"}, "vibrations": "calculated", "desorption": {"log10_prefactor_per_second_at_250_C": 21.0, "log10_rate_constant_per_second": {"r²SCAN+rVV10": [-5.0, 0.0, 3.4], "rev-vdW-DF2": [-1.0, 3.2, 6.0], "optB88-vdW": [-3.3, 1.4, 4.5], "spread": [4.0, 3.2, 2.6]}}}, "fastest_reaction_by_r²SCAN+rVV10_at_250_C": {"equation": "SiMe₂(nOct)(NMe₂) → C₁₂H₂₈NSi* + H*, by C–H scission", "doubts": ["Some of these results are doubtful; see the notes after them."], "sort": "scission of one of its C–H bonds", "lengths_at_its_top_Å": {"C–H, parting": 1.49}, "bader_charge_of_the_gas's_atoms_at_its_end_e": -1.18, "reaction_energy_eV": {"r²SCAN+rVV10": -2.93, "rev-vdW-DF2": -2.51, "optB88-vdW": -2.58, "spread": "0.42 eV (14%)"}, "vibrations": "calculated", "log10_prefactor_per_second_at_250_C": 12.5, "notes_on_the_results": {"doubts": ["On its path the molecule comes near its periodic image, so the values include that contact.", "Its reaction energy is that of a lower form of the product, to which no way was calculated."]}}, "other_reactions": [{"equation": "SiMe₂(nOct)(NMe₂) → SiMe₂(nOct)* + NMe₂*", "no_result": "DFT followed it, but its top, its product or its rate was unsound, so its values are left out. As calculated it wasn't clearly faster than those that are given, though it might be."}], "notes_on_the_results": {"doubts": ["The bound molecule comes within 2.5 Å of its periodic image, so its energy includes that contact."]}}, "Si₃N₄": {"cell": "2.33 nm², 210 atoms before the gas, 1×1 k-points and 510 eV", "whole_molecule": {"held_by": "1 hydrogen bond between its N and the face's H", "shortest_distances_Å": {"its N to the face's H": 2.21}, "bader_charge_of_the_bound_molecule_e": -0.02, "binding_energy_eV": {"r²SCAN+rVV10": -1.1, "rev-vdW-DF2": -0.96, "optB88-vdW": -1.34, "HSE06-D3(BJ)": -1.24, "ωB97M-V": -1.22, "spread": "0.38 eV (35%)"}, "vibrations": "calculated", "desorption": {"log10_prefactor_per_second_at_250_C": 20.2, "log10_rate_constant_per_second": {"r²SCAN+rVV10": [8.3, 10.6, 12.1], "rev-vdW-DF2": [10.0, 12.0, "at once"], "optB88-vdW": [5.5, 8.3, 10.2], "HSE06-D3(BJ)": [6.6, 9.2, 11.0], "ωB97M-V": [6.9, 9.4, 11.1], "spread": [4.5, 3.7, null]}}}, "fastest_reaction_by_r²SCAN+rVV10_at_250_C": {"equation": "N–H* + SiMe₂(nOct)(NMe₂) → N–SiMe₂(nOct)* + HNMe₂", "sort": "exchange of its NMe₂ with the face's N–H", "lengths_at_its_top_Å": {"N–H, parting": 1.67, "H–N, forming": 1.08, "Si–N, forming": 2.41}, "reaction_energy_with_the_by_product_in_the_gas_eV": {"r²SCAN+rVV10": -0.83, "rev-vdW-DF2": -0.75, "optB88-vdW": -1.03, "HSE06-D3(BJ)": -1.03, "ωB97M-V": -0.95, "spread": "0.28 eV (34%)"}, "desorption_barrier_of_the_by_product_eV": {"r²SCAN+rVV10": 0.55, "rev-vdW-DF2": 0.48, "optB88-vdW": 0.62, "HSE06-D3(BJ)": 0.57, "ωB97M-V": 0.62, "spread": "0.14 eV (25%)"}, "vibrations": "calculated", "log10_prefactor_per_second_at_250_C": 11.2}}}, "inhibitor_layers": {"Mo(110)": {"form": "a layer of SiC₁₂H₂₈N from SiMe₂(nOct)(NMe₂), held by C–Mo and N–Mo bonds (SiMe₂(nOct)(NMe₂) → SiC₁₂H₂₈N* + ½ H₂)", "molecules_in_the_cell": 4, "molecules_per_nm2": 2.6, "height_Å": 10.4, "bonds_to_the_face": {"C–Mo": {"for_each_molecule": 3.0, "mean_Å": 2.4}, "Si–Mo": {"for_each_molecule": 0.5, "mean_Å": 3.15}, "N–Mo": {"for_each_molecule": 0.5, "mean_Å": 2.42}}, "share_of_the_face_hidden_from_above": 1.0, "widest_opening_from_above_Å": 0.0, "widest_opening_with_one_missing_Å": 1.0, "energy_of_adding_the_first_eV": {"r²SCAN+rVV10": -2.34, "rev-vdW-DF2": -2.08, "optB88-vdW": -2.17, "spread": "0.26 eV (11%)"}, "loss_by_heat": {"equation": "C₁₂H₂₈NSi* → CH₂* + C₁₁H₂₆NSi*", "doubts": ["Only the scission of one of each molecule's Si–C bonds was searched. Its other bonds may part far sooner.", "Some of these results are doubtful; see the notes after them."], "reaction_energy_eV": {"r²SCAN+rVV10": 0.23, "rev-vdW-DF2": 0.27, "optB88-vdW": 0.38, "spread": "0.15 eV (65%)"}, "vibrations": "estimated", "log10_rate_of_crossing_its_top_per_molecule_per_second": {"r²SCAN+rVV10": [2.4, 4.5, 6.0], "rev-vdW-DF2": [3.2, 5.2, 6.5], "optB88-vdW": [2.6, 4.6, 6.1], "spread": [0.8, 0.7, 0.5]}, "notes_on_the_results": {"doubts": ["By r²SCAN+rVV10 at 250 °C its product mostly falls back, so its rate of crossing is an upper limit on its decomposing by this path.", "Its top has no imaginary vibration among the atoms that were moved, so it's very flat, or needs more of the face to move.", "In C₁₂H₂₈NSi* → CH₂* + C₁₁H₂₆NSi* nothing was followed to the gas. Its products lie where the path ended, which may be far above their lowest places. So the molecule may decompose nearly as fast as it crosses that top."]}}, "loss_by_H₂": {"equation": "C₁₂H₂₈NSi* + H₂ → SiMe₂(nOct)(NMe₂) + H*", "doubts": ["Some of these results are doubtful; see the notes after them."], "reaction_energy_with_the_by_product_in_the_gas_eV": {"r²SCAN+rVV10": 0.53, "rev-vdW-DF2": 0.42, "optB88-vdW": 0.94, "spread": "0.52 eV (98%)"}, "vibrations": "calculated", "log10_rate_per_molecule_per_second": {"r²SCAN+rVV10": [-8.1, -5.8, -4.3], "rev-vdW-DF2": [-8.0, -5.8, -4.3], "optB88-vdW": [-7.8, -5.7, -4.2], "spread": [0.3, 0.1, 0.1]}, "notes_on_the_results": {"doubts": ["Its saddle is very loose, or another motion's.", "The layer is crowded, in that its weakest molecule gains 1.4 eV less than a lone one in r²SCAN+rVV10. Any one molecule's loss can relieve that, so a fast loss may only thin the layer."]}}}, "Si₃N₄": {"no_layer": "No layer was built, since by r²SCAN+rVV10 the whole molecule leaves within a second even at 100 °C, and no reaction that was found would leave a lasting product within an hour at 1 kPa and up to 400 °C."}}, "precursor_on_a_full_layer": {"Mo(110)": {"note": "These take the layer as given, though r²SCAN+rVV10 doesn't show it to stay at 150 or 250 or 350 °C.", "cell": "1.54 nm², with 256 atoms in the slab and its layer, 2×2 k-points and a cutoff of 540 eV", "whole_molecule": {"held_by": "no bond or hydrogen bond, going by distances", "shortest_distances_Å": {"its O to an inhibitor's H": 2.51}, "height_of_its_Mo_above_the_undisturbed_layer's_highest_heavy_atom_Å": 0.5, "bader_charge_of_the_bound_molecule_e": -0.12, "binding_energy_eV": {"r²SCAN+rVV10": -0.55, "rev-vdW-DF2": -0.48, "optB88-vdW": -0.77, "spread": "0.29 eV (53%)"}, "vibrations": "estimated", "desorption": {"log10_prefactor_per_second_at_250_C": 16.4, "log10_rate_constant_per_second": {"r²SCAN+rVV10": [11.2, 12.2, 12.9], "rev-vdW-DF2": [12.0, 12.9, "at once"], "optB88-vdW": [8.5, 10.1, 11.1], "spread": [3.5, 2.8, null]}}}}}, "comparison": {"about": "These are calculated steps on ideal slabs, and no forecast of whether or where a film grows, even where the methods agree. A rule that we built on such steps called 22 of 50 published cases of selective deposition rightly (44%), where always saying “no selectivity” gets 25. What follows comes from the same states as the rates above. The precursor's uptake is how often an empty site gains it for at least a second. Where the bound molecule stays that long, every collision is assumed to count, less any that a calculated saddle before that state turns back. Otherwise it's the collisions times the chance of its likeliest reaction that leaves its central atom there. It has a range where a product can fall back or carry that atom off, or where the whole molecule, if it ignored its neighbours, would fill most sites but leaves within a second, as the further step that uses that state up takes a second or no time. Where r²SCAN+rVV10 has a by-product leave within that second, its calculated exit is the further step, and gives no range. By our own criterion the inhibitor stays where a lone molecule takes the layer's form within 100 s at 100 Pa, and then can't return to the gas within a second. A form that loses an H to a metal, or an acidic one to a bare metallic nitride's N or a metal's adsorbed O (whose hop to the metal is assumed), stays instead unless it's over 0.2 eV uphill in free energy, with that H adsorbed or gone as H₂ at 0.1 Pa, and always where we lack the H's energy. The layer is then taken to be complete, unless heat removes one of its molecules, or takes one over the top of a scission on a metal (other than a β hydrogen's), within a second, which may only thin it, and the precursor then has no rate. Nor has it where a form that wouldn't last crosses such a top, or loses one of two fragments other than H, sooner than it returns to the gas. Otherwise, where no form stays the surface is taken to be clean, though a few molecules may still break there, and where only another form does, whose layer wasn't calculated, the precursor has no rate. A layer is full by our own cut-off on what a further molecule gains, and a missing molecule's site is as it was before the inhibitor came. Further bonds, cross-links and reactions of a molecule's leftover ligands are left out, and only a few sorts of loss were searched. A form that has given off a by-product is assumed not to return, though on a hydroxylated oxide it might, by taking a neighbouring OH's proton.", "the_inhibitor's_fate": {"Mo(110)": {"note": "These leave out a possible way of decomposing, which wasn't searched.", "r²SCAN+rVV10": ["thins or decomposes", "thins or decomposes", "thins or decomposes"], "rev-vdW-DF2": ["thins or decomposes", "thins or decomposes", "thins or decomposes"], "optB88-vdW": ["thins or decomposes", "thins or decomposes", "thins or decomposes"]}, "Si₃N₄": {"r²SCAN+rVV10": ["reacts too slowly to stay", "reacts too slowly to stay", "reacts too slowly to stay"], "rev-vdW-DF2": ["reacts too slowly to stay", "reacts too slowly to stay", "reacts too slowly to stay"], "optB88-vdW": ["reacts too slowly to stay", "reacts too slowly to stay", "reacts too slowly to stay"], "HSE06-D3(BJ)": ["reacts too slowly to stay", "reacts too slowly to stay", "reacts too slowly to stay"], "ωB97M-V": ["reacts too slowly to stay", "reacts too slowly to stay", "reacts too slowly to stay"]}}, "log10_of_the_precursor's_uptake_on_Mo(110)_over_that_on_Si₃N₄": {"without the inhibitor": {"r²SCAN+rVV10": [11.8, 10.3, 9.3], "rev-vdW-DF2": [13.2, 11.5, 10.3], "optB88-vdW": [10.4, 9.2, 8.4], "spread": [2.8, 2.3, 1.9]}}, "at_250_C": {"the inhibitor": "By r²SCAN+rVV10, on Mo(110) the inhibitor thins or decomposes, and on Si₃N₄ it reacts too slowly to stay. On Mo(110) heat breaks up a better-held molecule of the layer in very roughly 10^-5 s (C₁₂H₂₈NSi* → CH₂* + C₁₁H₂₆NSi*, +0.2 eV), though its fragments may rejoin. What that leaves can differ from the calculated gap.", "without the inhibitor": "By r²SCAN+rVV10, on Mo(110) the precursor binds by 5.4 eV and stays, and is assumed to be taken up at every collision, which is an upper limit, as any barrier on its way in is left out. On Mo(110) its bound state already has a bond far longer than in the gas, and so is partly reacted. On Si₃N₄ the precursor is taken up by reacting (Mo(CO)₆ → Mo(CO)₅* + CO), at about 10^-6 s⁻¹. Its calculated uptake is at least tenfold faster on Mo(110) by all 3 methods."}}, "run_times": {"about": "Measured hours of all the calculations that this pair draws on, most of which other records share. A card is a GPU.", "programs": ["dft", "dft", "PET-MAD-S 1.6.0", "dft-python", "simple-dftd3 1.7"], "r²SCAN+rVV10": {"core_hours": 2887.95}, "rev-vdW-DF2": {"core_hours": 313.62}, "optB88-vdW": {"core_hours": 287.94}, "HSE06-D3(BJ)": {"core_hours": 31.24, "card_hours": 0.05}, "ωB97M-V": {"core_hours": 118.67, "card_hours": 0.09}, "searches, and other runs": {"core_hours": 855.93, "card_hours": 0.19}}}